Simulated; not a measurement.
{"title": "HBr splitting its H–Br bond, from starts over Ga and P, on bare GaP(110)", "sort": "an etchant's dissociation", "process": "chemical etching, by neutral molecules or atoms in a vacuum, with no ions, light or solvent", "equation": "the surface + HBr(g) → Br (on 1 Ga) + H (on 1 P)", "notation": "A star marks an atom that is bound to the rest of the solid, a dot a dangling bond, and (g) one molecule or atom in the gas.", "surface": "bare GaP(110).", "molecules": ["HBr, hydrogen bromide"], "series": [{"series": "A molecule parts over two of the surface's atoms (the proton's relay: none; the surface: bare GaP(110); the atoms to which its halves are drawn: Ga and P)", "what_changes": "the etchant", "here": "HBr"}, {"series": "A molecule parts over two of the surface's atoms (the etchant: HBr; the proton's relay: none; the atoms to which its halves are drawn: a cation and P)", "what_changes": "the surface and its site", "here": "bare GaP(110); Ga and P"}, {"series": "A molecule parts over two of the surface's atoms (the etchant: HBr; the proton's relay: none; the surface: bare GaP(110); the atoms to which its halves are drawn: Ga and P; the earlier steps' gas: HBr)", "what_changes": "the number of earlier steps on that atom", "here": "0"}], "method": {"slab": "The slab was cut from the bulk crystal, with 5 atomic layers and a bare, relaxed back. The lowest 2 are held. For this record DFT relaxed all but the 24 held atoms of the slab's 60 (Ga₃₀P₃₀), in a periodic cell of 11.53 by 10.87 Å at 90° (1.25 nm²) that is 25 Å high.", "dft": "Plane-wave PAW DFT, with a cutoff of 510 eV (around which the plane waves fade out), a 2×2 mesh of k-points shifted from Γ by 0.5 and 0.5 of a step, Gaussian smearing of 0.01 eV and a dipole correction. Each gas is one molecule in a box, at the same cutoff. Structures were converged on r²SCAN+rVV10's own forces, to 0.03 eV/Å unless a doubt says otherwise, by our optimiser, in which a learned potential only chooses the next point. Each energy is then a single point with a search for lower electronic states, magnetic ones included. The values in HSE06-D3(BJ), rev-vdW-DF2, RPBE and ωB97M-V are such single points on r²SCAN+rVV10's structures, and not those methods' own minima or saddles. RPBE has no dispersion term, so can put a state that dispersion binds, as it does a large adsorbed molecule, far too high.", "search": "Paths were searched with the potential PET-MAD (PET-MAD-S 1.6, learned from r²SCAN without spin), with D3(BJ) added. From 4 choices of reacting atoms it relaxed 97 poses with the bonds half made, tried to climb from 4 of them to saddles, and drove the bonds from 10 other starts, and found 11 paths, repeats included. The choices were of these sorts: over two bonded atoms; over two atoms that aren't bonded. One of the lowest paths was then tried in DFT. A lower path, or another reaction altogether, may exist. Any barrier between the gas and the path's start wasn't searched for in DFT. Beside those counts, a second search from 23 new starts, with another learned potential, offered DFT one further path.", "zero_point_terms": "They are harmonic, from the vibrations of 10 atoms at and around the reacting bonds, with all the others held."}, "known_errors": ["This sort of step hasn't been checked against measurements. Where 17 saddles from the same search were set against experiments, mostly for small molecules on silicon and metals, r²SCAN+rVV10's energy from the gas was off by 0.38 eV on average (70% of their mean size), and too low in 16.", "In a random 44 steps with a whole barrier, a harder search from another seed moved that by a mean 0.04 eV (3%), and lowered no highest saddle by over 0.05 eV, but in two it found only a barrier 0.3 or 0.5 eV (5 or 48%) higher. Of eight with a partial or stray path, it lowered one by 1.05 eV (75% of those barriers' mean). Of 11 with no barrier, it gave a saddle in one. ", "Energies are electronic ones, extrapolated to no smearing, with no zero-point, thermal or entropy terms and no spin–orbit coupling. They hold for this slab and coverage, and the slab's size wasn't varied for this case."], "reacting_bonds": {"mechanism_searched": "The molecule's Br is drawn towards Ga, but may end elsewhere. Its H is drawn towards P, but may end elsewhere.", "site_and_mechanism": "over two atoms that aren't bonded", "bonds_to_break": ["Br61–H62"], "pairs_that_the_search_drew_together": ["Ga49–Br61", "P56–H62"]}, "outcome": "No barrier was found along this path. DFT followed it downhill to the reacted state. It starts 0.24 eV below the reactants apart, with the gas's nearest atom 3.0 Å from one of the surface's. The gas can also stay whole, as the adsorbed complex, and the barrier from that is unknown.", "values": [{"quantity": "barrier from the path's start to its end", "definition": "No saddle was found, in r²SCAN+rVV10. The other methods didn't test that.", "eV": {"r²SCAN+rVV10": 0.0}}, {"quantity": "adsorption energy", "definition": "The energy of the adsorbed complex less that of the reactants apart. It's negative where the gas binds, before it reacts. Only places near the reacting sites were searched.", "eV": {"r²SCAN+rVV10": -0.43, "HSE06-D3(BJ)": -0.5, "rev-vdW-DF2": -0.36, "RPBE": 0.06, "ωB97M-V": -0.44}, "agreement": "The slab's 4 methods with dispersion agree on the sign, and span 0.14 eV, or 33% of r²SCAN+rVV10's value. RPBE, without dispersion, has the opposite sign to r²SCAN+rVV10.", "zero_point_term_to_add_eV": {"r²SCAN+rVV10": 0.04}}, {"quantity": "reaction energy", "definition": "The energy of the path's end less that of the reactants apart. It's negative where the step releases energy. The product is the minimum in which this path ends, and may not be the lowest.", "eV": {"r²SCAN+rVV10": -1.55, "HSE06-D3(BJ)": -1.62, "rev-vdW-DF2": -1.39, "RPBE": -0.91, "ωB97M-V": -1.51}, "agreement": "The slab's 4 methods with dispersion agree on the sign, and span 0.23 eV, or 15% of r²SCAN+rVV10's value. RPBE, without dispersion, has the same sign as r²SCAN+rVV10.", "zero_point_term_to_add_eV": {"r²SCAN+rVV10": 0.08}}, {"quantity": "reaction energy to the lowest product found", "definition": "The energy of the same bond's splitting, to the lowest product of a separate search over sites and conformers, which a learned potential proposed and DFT relaxed. No path to that product was calculated. This case's series take this value. Its route or site: over two bonded atoms. In it Ga49 is bonded to Br61, P59, P43 and P55; P55 is bonded to H62, Ga51, Ga40 and Ga49; Br61 is bonded to Ga49; H62 is bonded to P55.", "eV": {"r²SCAN+rVV10": -1.74, "HSE06-D3(BJ)": -1.83, "rev-vdW-DF2": -1.55, "RPBE": -1.1, "ωB97M-V": -1.74}, "agreement": "The slab's 4 methods with dispersion agree on the sign, and span 0.28 eV, or 16% of r²SCAN+rVV10's value. RPBE, without dispersion, has the same sign as r²SCAN+rVV10."}], "states": {"about": "All of these are r²SCAN+rVV10's, unless a key names another method. An atom's number is its place in the cell, and a bonded neighbour is any atom within about 1.3 times the sum of the covalent radii, which at a saddle can be a mere contact. Energies count from the surface before the step, with any arriving gas far away. Stiff vibrations are the harmonic ones above 1300 cm⁻¹, of the atoms around the reacting bonds alone. A slab's gap and edges are those of the whole thin slab at its k-points, surface states and underside included, so they aren't the material's own. Those points omit Γ, so they can overstate even the slab's gap, and serve only to compare states. Where a molecule has no bound empty level, its LUMO is a state of its box. The dipole is the whole cell's, and is positive where its positive end is on top.", "in_order": [{"state": "the surface before the step", "is": "a minimum", "bonded_neighbours_Å": {"Ga49": "P59 2.31, P55 2.31, P43 2.32", "P56": "Ga52 2.31, Ga50 2.31, Ga39 2.37"}, "bader_charges_e": {"Ga49": 0.84, "P56": -0.8}, "gap_eV": {"r²SCAN+rVV10": 1.84, "HSE06-D3(BJ)": 2.26}, "band_edges_from_the_vacuum_eV": {"r²SCAN+rVV10": {"highest_filled": -5.87, "lowest_empty": -4.03}, "HSE06-D3(BJ)": {"highest_filled": -6.09, "lowest_empty": -3.83}}, "dipole_e_Å": 0.0}, {"state": "the arriving gas", "is": "a molecule of HBr", "lengths_Å": {"Br61–H62": 1.42}, "stiff_vibrations_per_cm": [2637], "bonded_neighbours_Å": {"Br61": "H62 1.42", "H62": "Br61 1.42"}, "bader_charges_e": {"Br61": -0.13, "H62": 0.13}, "homo_lumo_gap_eV": {"r²SCAN+rVV10": 6.8, "HSE06-D3(BJ)": 7.31}}, {"state": "the adsorbed complex", "is": "a minimum off the path, the lowest that was found with the gas whole, which may lie at another site", "energy_eV": -0.43, "lengths_Å": {"Br61–H62": 1.43, "Br61–Ga49": 2.86, "Br61–P60": 3.71}, "stiff_vibrations_per_cm": [2546], "bonded_neighbours_Å": {"Ga49": "P59 2.33, P43 2.33, P55 2.33, Br61 2.86", "P60": "Ga50 2.31, Ga54 2.32, Ga37 2.38", "Br61": "H62 1.43, Ga49 2.86", "H62": "Br61 1.43"}, "bader_charges_e": {"Ga49": 0.88, "P60": -0.83, "Br61": -0.1, "H62": 0.15, "sum over the atoms from the gas": 0.05}, "gap_eV": {"r²SCAN+rVV10": 1.85, "HSE06-D3(BJ)": 2.27}, "dipole_e_Å": 0.28}, {"state": "the path's start", "is": "no minimum, but the point from which DFT's free relaxation began, as the potential's search placed it", "energy_eV": -0.24, "lengths_Å": {"Br61–H62": 1.43, "Ga49–Br61": 4.09, "P56–H62": 3.04}}, {"state": "the path's end", "is": "a minimum", "energy_eV": -1.55, "lengths_Å": {"Br61–H62": 2.79, "Ga49–Br61": 2.37, "P56–H62": 1.41}, "stiff_vibrations_per_cm": [2396], "bonded_neighbours_Å": {"Ga49": "P55 2.36, P59 2.37, P43 2.39, Br61 2.37", "P56": "H62 1.41, Ga52 2.35, Ga50 2.36, Ga39 2.42", "Br61": "Ga49 2.37", "H62": "P56 1.41"}, "bader_charges_e": {"Ga49": 1.01, "P56": -0.14, "Br61": -0.58, "H62": -0.44, "sum over the atoms from the gas": -1.02}, "gap_eV": {"r²SCAN+rVV10": 1.78, "HSE06-D3(BJ)": 2.22}, "dipole_e_Å": -0.19}]}, "structures": {"about": "Positions in Å of the reacting groups and the atoms that hold them, with the vacuum along +z. The minima and saddles are r²SCAN+rVV10's. The slab is periodic in its plane, so two bonded atoms may be printed a cell apart.", "the path's start": "Ga39 5.77 -2.74 12.04; P43 3.85 -1.37 11.99; Ga49 3.85 0.36 13.53; Ga50 3.84 -5.07 13.49; Ga52 7.70 -5.07 13.49; P55 5.77 1.52 14.10; P56 5.76 -3.95 14.10; P59 1.92 1.51 14.11; Br61 4.52 -1.29 17.21; H62 4.98 -2.53 16.67", "the path's end": "Ga39 5.73 -2.65 11.92; P43 3.83 -1.31 12.01; Ga49 3.87 0.17 13.89; Ga50 3.65 -5.17 13.48; Ga52 7.87 -5.18 13.46; P55 5.77 1.56 14.10; P56 5.76 -4.18 13.79; P59 1.95 1.52 14.11; Br61 4.01 -1.29 15.76; H62 5.74 -3.30 14.89"}, "run_times": ["search for the step's paths with the learned potential PET-MAD and D3(BJ) (62 atoms): 472 s on 16 vCPUs (Intel Xeon).", "starts for a second search with the learned potential PET-MAD and D3(BJ) (62 atoms): 92 s on 8 vCPUs (Intel Xeon).", "searches for saddles and their ends with a learned potential, and not DFT (62 atoms): 11 s on one shared H100.", "single points on a second search's paths with the learned potential PET-MAD and D3(BJ) (62 atoms): 23 s on 4 vCPUs (AMD EPYC).", "r²SCAN+rVV10 relaxation, with the learned potential PET-MAD choosing the steps, 4 runs (60 to 62 atoms): 57 to 208 s each on 16 vCPUs (Intel Xeon).", "r²SCAN+rVV10 single point, with a search for lower electronic states, 6 runs (60 to 62 atoms): 88 to 273 s each on 16 vCPUs (AMD EPYC, Intel Xeon).", "r²SCAN+rVV10 relaxation of a molecule in the DFT code, with the learned potential PET-MAD choosing the steps (2 atoms): 11 s on 8 vCPUs (AMD EPYC).", "r²SCAN+rVV10 single point of a molecule in the DFT code, with a search for lower electronic states (2 atoms): 13 s on 8 vCPUs (AMD EPYC).", "r²SCAN+rVV10 search for saddles and their ends in the DFT code, with the learned potential PET-MAD choosing the steps (62 atoms): 189 s on 16 vCPUs (AMD EPYC).", "search for the lowest product with the learned potential PET-MAD and D3(BJ) (62 atoms): 84 s on 16 vCPUs (Intel Xeon).", "rev-vdW-DF2 single point, with a search for lower electronic states, 2 runs (60 to 62 atoms): 38 to 168 s each on 16 vCPUs (AMD EPYC, Intel Xeon).", "RPBE single point, with a search for lower electronic states, 2 runs (60 to 62 atoms): 77 to 121 s each on 16 vCPUs (Intel Xeon).", "HSE06-D3(BJ) single point, with a search for lower electronic states, 2 runs (60 to 62 atoms): 19 to 22 s each on one H100.", "ωB97M-V single point, with a search for lower electronic states, 2 runs (60 to 62 atoms): 37 to 47 s each on one H100.", "rev-vdW-DF2 single point of a molecule in the DFT code, with a search for lower electronic states (2 atoms): 11 s on 8 vCPUs (AMD EPYC).", "RPBE single point of a molecule in the DFT code, with a search for lower electronic states (2 atoms): 6 s on 8 vCPUs (AMD EPYC).", "HSE06-D3(BJ) single point of a molecule in the DFT code, with a search for lower electronic states (2 atoms): 15 s on 8 vCPUs (AMD EPYC).", "ωB97M-V single point of a molecule in the DFT code, with a search for lower electronic states (2 atoms): 37 s on 8 vCPUs (AMD EPYC).", "rev-vdW-DF2 single points on 2 structures in the DFT code, with a search for lower electronic states (62 atoms): 143 s on 16 vCPUs (AMD EPYC).", "RPBE single points on 2 structures in the DFT code, with a search for lower electronic states (62 atoms): 107 s on 16 vCPUs (AMD EPYC).", "HSE06-D3(BJ) single points on 2 structures in the DFT code, with a search for lower electronic states (62 atoms): 36 s on one H100.", "ωB97M-V single points on 2 structures in the DFT code, with a search for lower electronic states (62 atoms): 96 s on one H100.", "r²SCAN+rVV10 force constants by finite differences in the DFT code, 3 runs (60 to 62 atoms): 522 to 1,053 s each on 16 vCPUs (AMD EPYC 9755, Intel Xeon).", "r²SCAN+rVV10 force constants by finite differences in the DFT code (2 atoms): 19 s on 8 vCPUs (AMD EPYC)."]}